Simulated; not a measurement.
{"formula": "Ti3Nb", "space_group": "I4/mmm", "property": "electric field gradients and quadrupole couplings", "method": {"name": "r²SCAN", "program": "dft", "known_error": "In our tests on 74 crystals, none a known magnet or with a U, 83 quadrupole couplings lay typically 10% from the measured ones, but small ones can be far off, and in four salts with nearly degenerate d orbitals Fe's Mössbauer splittings were mostly 1.6 to 3 times too large."}, "notes": ["The gradients are for atoms at rest. Vzz is the tensor's principal value of largest size. A coupling is the size of eQVzz/h, for the isotope's tabulated quadrupole moment Q (Stone, IAEA, INDC(NDS)-0833, 2021). A site's number counts its element's sites in the structure's order.", "The gradients are those of the magnetic state, whose order, uneven filling of the orbitals or slight distortion can give a site a gradient or an asymmetry that the structure's symmetry forbids. Where it makes a site's atoms differ, the largest is given. An NQR line leaves out the hyperfine field of that order, which would split it.", "The remaining notes are on the crystal's structure and ground state.", "r²SCAN can give a metal moments that are too large, or that the real one lacks, and can choose the wrong order."], "caution": "Some of these results are doubtful; see the notes after them.", "structure": {"cell": {"a": 3.892, "c": 9.28}, "sites": [["Ti", "2a", 0, 0, 0], ["Ti", "4d", 0, 0.5, 0.25], ["Nb", "2b", 0, 0, 0.5]], "relaxed_in": "r²SCAN", "starting_structure": "a calculated one from the Open Quantum Materials Database"}, "values": {"sites": {"Ti1": {"Vzz_1e21_V_per_m2": -2.5, "asymmetry": 0.0, "isotope": "49Ti", "quadrupole_coupling_size_MHz": 14.9, "highest_NQR_line_MHz": 3.2}, "Ti2": {"Vzz_1e21_V_per_m2": -3.73, "asymmetry": 0.0, "isotope": "49Ti", "quadrupole_coupling_size_MHz": 22.3, "highest_NQR_line_MHz": 4.77}, "Nb": {"Vzz_1e21_V_per_m2": -9.89, "asymmetry": 0.0, "Vzz_axis": "along c", "isotope": "93Nb", "quadrupole_coupling_size_MHz": 76.5, "highest_NQR_line_MHz": 12.8}}}, "ground_state": {"method": "r²SCAN", "program": "dft", "energy_above_hull_meV_per_atom": 92, "magnetic_order": "ferromagnetic"}, "notes_on_the_results": {"notes": ["By Löwdin's projections, Nb's d orbitals hold 4.67 electrons, and dxy + dx²−y² − (dxz + dyz)/2 − dz² is +0.04, with z along the axis of Vzz. These counts move charge from anions to cations, so they compare only between sites with like neighbours, and to about 0.03 electron. A positive imbalance makes Vzz more positive, but uneven p orbitals, which aren't counted, often outweigh it.", "At Ti1 and Ti2, a coarser mesh of k-points may change the gradient by up to a quarter, or by 0.04 × 10²¹ V/m² where it is small.", "The remaining notes are on the crystal's structure and ground state.", "Another structure of this formula, one from the Materials Project in space group Amm2, lies 23 meV per atom below the crystal."]}, "run_times": {"this_property": ["r²SCAN single point with electric field gradients, 2 runs (4 atoms, spin-polarised): 34 s (5,400 k-points) and 73 s (15,552 k-points) on 16 vCPUs (Intel Xeon).", "r²SCAN single point (4 atoms, 3,456 k-points, spin-polarised): 43 s on 4 vCPUs (AMD EPYC).", "Together these used 31 vCPU-minutes."]}}